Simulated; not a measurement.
{"film": "amorphous InGaZnO₄ (cooled at 270 K/ps)", "defect": "a proton", "series": "Protons in whole cells of amorphous In–Ga–Zn oxides, from film to film", "method": "Plane-wave PAW DFT in our DFT code, at the one k-point (¼, ¼, ¼) and at the film's own fixed lattice. r²SCAN found the structures, with the middle of a smooth cutoff at 330 eV in the searches and then at 540 eV. HSE06, DD-PBE0 and HISS are single points at those structures, at 510 eV. DD-PBE0 has 1/ε∞ = 0.279 of exact exchange, by the film's calculated ε∞, and HISS is a double range-separated hybrid. An even number of electrons was relaxed without spin, and then tested for a lower magnetic state in r²SCAN, but not in the hybrids. \"HSE06, relaxed\" has each structure converged again in HSE06. The search alone was at the k-point (½, ½, ½). A site is named by the metals about its O in the perfect film. The proton was relaxed from three starts on every O, and from more on the lower ones, with no anneal of the film. The hydride was relaxed in holes throughout the cell, and again about the lowest. A minimum or a hop wasn't kept if its atoms that move over 0.5 Å are 20 or more, and form a chain across the cell, and so join their own images. A glass can relax for good when it's disturbed. So at low or limiting minima the defect was undone and the film relaxed, and any gain of over 0.05 eV was added back there, and at each minimum that is nearer to that film than to the first. That test can miss a gain, so a low site may still owe some of its depth to one. It can also find a gain that a form hadn't taken, which puts that form too high. H⁻ was also searched at a few single sites of the same cell, at (¼, ¼, ¼) and with its hops. The lowest of those forms count too where, after tests for a chain and for a gain, they lie clearly under the others in r²SCAN or in a hybrid's single point. At −1, H was also searched throughout the cell as a hydroxyl beside two electrons that metals trap, mostly by drawing two metals together as the O between them made way. That search was at (¼, ¼, ¼), and passed over any form whose undoing left the glass itself lower. Each such form has its own correction for images. It had no hops, so how fast it arises is unknown. Hops between those minima were then tried in rounds, the likeliest to carry the flow first, by nudged elastic bands or from guessed saddles, and each saddle was converged and relaxed down both sides. It gets the lesser of their gains, and lies no lower than either. A converged elastic band also joins its own ends, at its top, and a low one that failed to was run longer, with twice the images. A band can step over a narrow saddle or a gain, or pass through a minimum or a hop that spans the cell, and so may join its ends too low. The search paired only minima whose O lie within 3.5 Å in the perfect film, and tried at most two hops between two O. But the film can shift two O together, so a last stage also allowed pairs whose O lie further apart, and any hop that was guessed to be low. It tried those that were likely to lower the way across, in up to six rounds. The long-range barrier is the top of the lowest way that was found from a site to its own periodic image, over the cell's lowest site, without the zero-point energy. The diffusivity D is that of one defect in equilibrium on the whole periodic network, as the mean of three axes. The search aims at the lowest way in any direction, so D is often that of one channel, which repeats from cell to cell. Rates are from harmonic transition-state theory with quantum modes and no thermal expansion, times Skodje and Truhlar's tunnelling factor for a parabolic barrier. A prefactor is one saddle's rate divided by exp(−barrier/kT), so it includes the zero-point energy, which the barrier leaves out. Every method's rate has r²SCAN's prefactor, in which any other mode within 15 cm⁻¹ of zero counts as 15. The modes are the whole cell's, at the search's settings. A site's share of the time includes its vibrations' free energy, and a rate from the lowest site counts only for that site's share. Only the sites and saddles that matter most were converged at 540 eV, and have their own hybrids and modes. The rest keep the search's energies, moved as those moved on average, though a hybrid can reorder them by a few tenths of an eV. A linear fit of ours, of the hybrids' energies to interatomic distances, then picked any further minima of charge +1 that a hybrid might put under the lowest, and up to three of those were converged too. One was passed over if it lay in another relaxed film, or if its own or a neighbour's undoing showed a gain in r²SCAN, or by that fit one of over half its depth in a hybrid. No value is the fit's. It also picked saddles to converge, where their assumed heights made a hybrid's way across seem too low or too high. A step's free energy is never taken as lower than that of either end. Where unconverged minima more than halved D in that way, the weightiest were converged too. A missed hop would make D too low, and a missed deeper site too high. A real film also has rarer and deeper sites than one cell, and other defects that trap, so fewer defects should move more slowly there. A formation energy has the Fermi level at the same method's conduction edge, with the atoms at rest, counts O from ½O₂ and H from ½H₂, and has Kumagai and Oba's correction for a charge's images, as the mean over the cell's converged structures at that charge. The level is the Fermi level at which the lowest forms that were found at the two charges tie, wherever they lie in the cell. It's counted from that edge, so one in the gap is negative. D at the edge is for the Fermi level at the conduction edge, if the proton freely becomes the cell's lowest hydride or, where that was searched, its lowest hydroxyl beside two trapped electrons, which are assumed not to move. It counts H's own three modes in each. A hydride can in fact hop, which may raise it by several decades where the (+1/−1) level is in the gap, while a lower form at −1 would lower it. In, Ga and Zn count as bonded to O within 2.65, 2.35 and 2.5 Å, and to H within 2.45, 2.2 and 2.25. A bond to O is broken or made if it passes that by 0.15 Å on both sides. Each quantity is over those cells that have it.", "film's_making": "The film is modelled by 8 cubic, periodic and stoichiometric cells of 168 atoms, with no surface and no hydrogen of their own. A learned potential cooled each from a melt, at 270 K/ps from 1,900 to 700 K, at no pressure. r²SCAN relaxed the cells to zero pressure, though a cube keeps a shear stress of about 1 GPa, and aged them: it put a vacancy (neutral, and +2) or a proton at each O, or a hydride beside each metal atom, relaxed, undid that and relaxed again, and kept any form that was over 0.04 eV lower with no O–O or metal–metal bond. A wider search can still find lower ones. A sputtered or ALD film isn't made so, and its structure may differ.", "known_errors": {"sites": "In six cells of different compositions, r²SCAN's search for the proton went on with more starts at every O and about 70% more hops, which lowered the lowest site in one, by 0.06 eV. An anneal by a learned potential, of 32 ps at up to 900 K, then led to a deeper site in two, by 0.12 and 0.18 eV (9 and 15% of the long-range barrier), or in all six, by up to 0.5, if changes that span the cell count. None of those cells was of lowered density. Some of a site's depth in a hybrid may be a gain of the film's that r²SCAN lacks. The remaining tests were of defects at single sites in such films. Forms in five compositions were relaxed again in cells eight times as large, in r²SCAN at the lower cutoff and with no new search. Some bare vacancies then gave their electrons to the band, and fell by 0.4 to 1.5 eV (30% of r²SCAN's gap or more), so the small cell can hold forms that a film wouldn't. They were all three neutral ones whose filled level lay within 0.3 eV of the conduction edge, three of 13 from there to 0.7, and seven of nine at +1 within 0.6, but none of 13 deeper forms. With electrons kept at the defect, 39 levels moved by 0.05 eV (root mean square; 4% of that gap), and 81 formation energies by 0.06, but 20 others, in which more than five atoms move over 0.5 Å, by 0.18 (15%). At the same structures, 16 r²SCAN levels differed in VASP by 0.04 eV, and 40 formation energies by 0.07 (root mean squares; 3 and 5% of the gap). From each method's conduction edge, 29 levels lay on average 0.57 eV higher in r²SCAN than in the RPA with G₀W₀'s edge, and 0.40 higher in HSE06 (19 and 14% of G₀W₀'s gap). DD-PBE0's and HISS's differed from the RPA's by 2 and 5% of it (root mean squares), though their gaps are 17% wider. Those tests were made before the hydroxyl was searched at −1. With about twice the starts its energy stayed within 0.05 eV at 17 of 24 sites, fell at six, by up to 0.3 eV (about 25% of r²SCAN's gap), and rose at one, by 0.4. A site then also starts from the whole cell's other minima, which lowered about one in eight, by a median of 0.3 eV and up to 1.2. Others may be missed by as much. In cells eight times as large, 20 forms with two electrons trapped beside one H were relaxed again too. Five of the nine whose filled level lay over r²SCAN's conduction edge or within 0.3 eV of it gave them to the band, but none of 11 deeper ones. With their electrons kept, their levels moved by 0.05 eV (root mean square; 3% of r²SCAN's gap). With the hydroxyl, 13 r²SCAN levels differed in VASP by 0.02 eV (2% of the gap), and 11 lay on average 0.57 eV over the RPA's, HSE06's 0.36 over, DD-PBE0's 0.04 under and HISS's 0.06 over (19, 12, 1 and 2% of G₀W₀'s gap). The correction for images puts its whole charge at the H, which by a model of two point charges lowers its level by about 0.02 eV.", "diffusion": "In six cells of different compositions, r²SCAN's search went on with more starts at every O and about 70% more hops, but within its limits on which minima it pairs. That moved the barrier by at most 0.04 eV (3%), and D at 300 °C by at most 0.4 of a decade. An anneal by a learned potential, of 32 ps at up to 900 K, then led to a deeper site in two, by 0.12 and 0.18 eV (9 and 15% of the barrier, and about a decade in D), or in all six, by up to 0.5, if changes that span the cell count. In 14 cells the lowest site and the two weightiest saddles were converged again in a cell eight times as large, in r²SCAN at the lower cutoff and with no new search. The heights of 27 saddles moved by 0.12 eV (root mean square; 9% of the mean barrier), and by up to 0.3, while 1 didn't converge. None of those cells was of lowered density. Some of a site's depth in a hybrid may be a gain of the film's that r²SCAN lacks. The remaining tests were of single hops in such films. At the full cutoff and with opposite finite differences, 12 hops' r²SCAN prefactors moved by 0.08 of a decade (root mean square; 20%), but the harmonic approximation itself wasn't tested. At the same structures, 31 r²SCAN barriers differed in VASP by 0.05 eV (root mean square; 6%). Against the RPA at the same structures, 36 barriers of defects with H were on average 12% lower in r²SCAN, and 7 to 8% in HSE06 and DD-PBE0, while HISS's scattered by 12%. For 24 of bare vacancies, the root mean square difference was 5% in HSE06 and DD-PBE0, 10% in r²SCAN and 14% in HISS."}, "lab_check": {"sites": "We found no measured thermodynamic level or formation energy of this defect in an amorphous film, so those and their trends with composition are unchecked. r²SCAN and HSE06 make H a shallow donor in crystalline ZnO, In₂O₃ and β-Ga₂O₃, as H or muonium is observed to be, while DD-PBE0 and HISS put its (+1/−1) level 0.3 eV under β-Ga₂O₃'s conduction edge. In dense amorphous InGaZnO₄ each method makes the lowest H⁺ stabler than the lowest H⁻ up to the conduction edge, in all eight cells, and in HSE06 no neutral atom was stable at any of 58 sites, as measured carriers and muons imply. A hydroxyl beside two trapped electrons, which was searched after that check, is stabler than the cell's lowest H⁺ at the edge in one of them in DD-PBE0 and HISS, and in none in r²SCAN or HSE06. With no bar set, H⁻'s filled level there (at the 50 or so sites where it stood out from the valence band) was on average 27% shallower in HSE06 than a measured state that grows with H but may be OH's, and 3 to 6% deeper in HISS and DD-PBE0. Five of hydrogen's harmonic wavenumbers in crystalline ZnO and In₂O₃ were 5.3% from measured ones in r²SCAN (root mean square, with the stretches' anharmonicity taken out), which just misses our bar of 5%. HSE06's gap of amorphous InGaZnO₄ is 21% under measured ones, and DD-PBE0's and HISS's are 8 to 9% over.", "diffusion": "For H⁺ in crystalline In₂O₃, HSE06's diffusivity at 450 °C was 6 times the measured one, within our bar of 30 times, but its activation energy was 44% (0.21 eV) too high, which misses our bar of 25%. In amorphous InGaZnO₄, HSE06's diffusivity (a geometric mean of eight cells) was off from four measured ones by a factor of 12 (from the logarithms' root mean square), within the bar of 30, being about 12 times too low at 100 °C and 19 times too high at 400. Its activation energy was 54% (0.44 eV) over the slope through those four, which misses the bar of 25%, and the other methods' were 46 to 68% over. The search was widened after the first comparison, in which HSE06 had a factor of 14 and 61%. The four are from one study, by way of a later paper's figure, of films rich in H whose ratio we took to be 1:1:1, and don't lie on one line: deuterium's slope up to 200 °C is 0.89 eV, and H's from 300 °C is 1.29. In crystalline ZnO, where we set no bar as measured slopes disagree, HSE06's diffusivity at 300 °C was about 85 times two measured ones, which traps may lower. Models of films' anneals and transistors' drift that were built on like calculations have missed their tests against measurements."}, "density_g/cm³": 5.75, "cells": 8, "the level (+1/−1) between a cell's lowest forms, with H⁻ alone at −1, from the conduction edge, in eV": {"cells": 8, "mean": {"r²SCAN": 0.98, "HSE06": 0.83, "DD-PBE0": 0.42, "HISS": 0.51, "HSE06, relaxed": 0.79}, "standard_deviation": {"r²SCAN": 0.11, "HSE06": 0.13, "DD-PBE0": 0.13, "HISS": 0.14, "HSE06, relaxed": 0.13}, "least": {"r²SCAN": 0.81, "HSE06": 0.61, "DD-PBE0": 0.2, "HISS": 0.27, "HSE06, relaxed": 0.56}, "most": {"r²SCAN": 1.13, "HSE06": 0.99, "DD-PBE0": 0.59, "HISS": 0.71, "HSE06, relaxed": 0.96}}, "the level (+1/−1) between a cell's lowest forms, with the lower of H⁻ and a hydroxyl beside two trapped electrons, from the conduction edge, in eV": {"cells": 8, "mean": {"r²SCAN": 0.64, "HSE06": 0.44, "DD-PBE0": 0.04, "HISS": 0.15, "HSE06, relaxed": 0.4}, "standard_deviation": {"r²SCAN": 0.22, "HSE06": 0.25, "DD-PBE0": 0.25, "HISS": 0.29, "HSE06, relaxed": 0.24}, "least": {"r²SCAN": 0.21, "HSE06": -0.02, "DD-PBE0": -0.44, "HISS": -0.36, "HSE06, relaxed": -0.07}, "most": {"r²SCAN": 0.91, "HSE06": 0.72, "DD-PBE0": 0.33, "HISS": 0.51, "HSE06, relaxed": 0.68}, "note": "In 2 of those cells it rests on a trap that is shallow in r²SCAN, and half or more of such forms ionised in a larger cell."}, "a cell's lowest formation energy at charge +1, with the Fermi level at the conduction edge, in eV": {"cells": 8, "mean": {"r²SCAN": -1.29, "HSE06": -1.12, "DD-PBE0": -0.74, "HISS": -0.88, "HSE06, relaxed": -1.1}, "standard_deviation": {"r²SCAN": 0.14, "HSE06": 0.16, "DD-PBE0": 0.16, "HISS": 0.2, "HSE06, relaxed": 0.17}, "least": {"r²SCAN": -1.54, "HSE06": -1.41, "DD-PBE0": -1.0, "HISS": -1.15, "HSE06, relaxed": -1.37}, "most": {"r²SCAN": -1.14, "HSE06": -0.94, "DD-PBE0": -0.54, "HISS": -0.64, "HSE06, relaxed": -0.91}}, "a cell's lowest formation energy at charge −1 as H⁻, with the Fermi level at the conduction edge, in eV": {"cells": 8, "mean": {"r²SCAN": 0.68, "HSE06": 0.53, "DD-PBE0": 0.1, "HISS": 0.13, "HSE06, relaxed": 0.49}, "standard_deviation": {"r²SCAN": 0.18, "HSE06": 0.2, "DD-PBE0": 0.21, "HISS": 0.25, "HSE06, relaxed": 0.2}, "least": {"r²SCAN": 0.39, "HSE06": 0.2, "DD-PBE0": -0.25, "HISS": -0.3, "HSE06, relaxed": 0.15}, "most": {"r²SCAN": 0.92, "HSE06": 0.73, "DD-PBE0": 0.32, "HISS": 0.38, "HSE06, relaxed": 0.69}}, "the long-range barrier at charge +1, in eV": {"cells": 8, "mean": {"r²SCAN": 1.33, "HSE06": 1.34, "DD-PBE0": 1.36, "HISS": 1.43, "HSE06, relaxed": 1.35}, "standard_deviation": {"r²SCAN": 0.18, "HSE06": 0.23, "DD-PBE0": 0.23, "HISS": 0.22, "HSE06, relaxed": 0.23}, "least": {"r²SCAN": 1.07, "HSE06": 0.99, "DD-PBE0": 0.99, "HISS": 1.06, "HSE06, relaxed": 0.99}, "most": {"r²SCAN": 1.58, "HSE06": 1.64, "DD-PBE0": 1.67, "HISS": 1.74, "HSE06, relaxed": 1.64}}, "D's activation energy from 100 to 400 °C, in eV": {"cells": 8, "mean": {"r²SCAN": 1.23, "HSE06": 1.28, "DD-PBE0": 1.29, "HISS": 1.35, "HSE06, relaxed": 1.29}, "standard_deviation": {"r²SCAN": 0.2, "HSE06": 0.24, "DD-PBE0": 0.24, "HISS": 0.24, "HSE06, relaxed": 0.24}, "least": {"r²SCAN": 0.96, "HSE06": 0.87, "DD-PBE0": 0.87, "HISS": 0.98, "HSE06, relaxed": 0.88}, "most": {"r²SCAN": 1.52, "HSE06": 1.58, "DD-PBE0": 1.59, "HISS": 1.68, "HSE06, relaxed": 1.59}}, "the formation energy at charge +1 at the top of the lowest way of hops across a cell, with the Fermi level at the conduction edge, in eV": {"cells": 8, "mean": {"r²SCAN": 0.04, "HSE06": 0.22, "DD-PBE0": 0.62, "HISS": 0.55, "HSE06, relaxed": 0.25}, "standard_deviation": {"r²SCAN": 0.13, "HSE06": 0.17, "DD-PBE0": 0.17, "HISS": 0.18, "HSE06, relaxed": 0.16}, "least": {"r²SCAN": -0.15, "HSE06": -0.03, "DD-PBE0": 0.39, "HISS": 0.32, "HSE06, relaxed": 0.02}, "most": {"r²SCAN": 0.25, "HSE06": 0.51, "DD-PBE0": 0.92, "HISS": 0.85, "HSE06, relaxed": 0.53}}, "log10 of D, in cm²/s, at 100 °C": {"cells": 8, "mean": {"r²SCAN": -18.3, "HSE06": -18.7, "DD-PBE0": -18.9, "HISS": -19.6, "HSE06, relaxed": -18.8}, "standard_deviation": {"r²SCAN": 2.5, "HSE06": 2.9, "DD-PBE0": 2.9, "HISS": 3.1, "HSE06, relaxed": 3.0}}, "log10 of D, in cm²/s, at 200 °C": {"cells": 8, "mean": {"r²SCAN": -14.8, "HSE06": -15.0, "DD-PBE0": -15.2, "HISS": -15.7, "HSE06, relaxed": -15.1}, "standard_deviation": {"r²SCAN": 1.9, "HSE06": 2.2, "DD-PBE0": 2.2, "HISS": 2.4, "HSE06, relaxed": 2.3}}, "log10 of D, in cm²/s, at 300 °C": {"cells": 8, "mean": {"r²SCAN": -12.5, "HSE06": -12.7, "DD-PBE0": -12.8, "HISS": -13.2, "HSE06, relaxed": -12.7}, "standard_deviation": {"r²SCAN": 1.5, "HSE06": 1.8, "DD-PBE0": 1.8, "HISS": 2.0, "HSE06, relaxed": 1.9}}, "log10 of D, in cm²/s, at 400 °C": {"cells": 8, "mean": {"r²SCAN": -10.9, "HSE06": -11.0, "DD-PBE0": -11.1, "HISS": -11.5, "HSE06, relaxed": -11.0}, "standard_deviation": {"r²SCAN": 1.3, "HSE06": 1.5, "DD-PBE0": 1.5, "HISS": 1.7, "HSE06, relaxed": 1.5}}, "log10 of D at the edge, in cm²/s, at 100 °C": {"cells": 8, "mean": {"r²SCAN": -18.3, "HSE06": -18.7, "DD-PBE0": -20.8, "HISS": -21.0, "HSE06, relaxed": -18.9}, "standard_deviation": {"r²SCAN": 2.5, "HSE06": 2.9, "DD-PBE0": 2.7, "HISS": 3.0, "HSE06, relaxed": 2.8}}, "log10 of D at the edge, in cm²/s, at 200 °C": {"cells": 8, "mean": {"r²SCAN": -14.8, "HSE06": -15.0, "DD-PBE0": -16.7, "HISS": -16.8, "HSE06, relaxed": -15.2}, "standard_deviation": {"r²SCAN": 1.9, "HSE06": 2.2, "DD-PBE0": 2.1, "HISS": 2.3, "HSE06, relaxed": 2.2}}, "log10 of D at the edge, in cm²/s, at 300 °C": {"cells": 8, "mean": {"r²SCAN": -12.5, "HSE06": -12.7, "DD-PBE0": -13.9, "HISS": -14.1, "HSE06, relaxed": -12.7}, "standard_deviation": {"r²SCAN": 1.5, "HSE06": 1.8, "DD-PBE0": 1.7, "HISS": 1.8, "HSE06, relaxed": 1.8}}, "log10 of D at the edge, in cm²/s, at 400 °C": {"cells": 8, "mean": {"r²SCAN": -10.9, "HSE06": -11.0, "DD-PBE0": -12.0, "HISS": -12.2, "HSE06, relaxed": -11.1}, "standard_deviation": {"r²SCAN": 1.3, "HSE06": 1.5, "DD-PBE0": 1.4, "HISS": 1.5, "HSE06, relaxed": 1.5}}, "r²SCAN's_energy_at_charge_+1,_over_its_cell's_mean,_by_the_metals_about_the_O_eV": {"InZn2": "-0.63, with a standard deviation of 0.30 over 11 sites", "In2Zn": "-0.36, with a standard deviation of 0.30 over 37 sites", "GaZn2": "-0.26, with a standard deviation of 0.30 over 24 sites", "In3": "-0.19, with a standard deviation of 0.22 over 17 sites", "InGaZn": "-0.18, with a standard deviation of 0.32 over 96 sites", "In4": "-0.13, with a standard deviation of 0.27 over 8 sites", "In2Zn2": "-0.12, with a standard deviation of 0.34 over 45 sites", "InZn3": "-0.11, with a standard deviation of 0.36 over 26 sites", "GaZn3": "-0.10, with a standard deviation of 0.24 over 23 sites", "In2Ga": "0.00, with a standard deviation of 0.30 over 67 sites", "Ga2Zn": "0.01, with a standard deviation of 0.37 over 50 sites", "In3Zn": "0.03, with a standard deviation of 0.40 over 36 sites", "InGaZn2": "0.07, with a standard deviation of 0.37 over 58 sites", "In2GaZn": "0.13, with a standard deviation of 0.43 over 63 sites", "InGa2": "0.15, with a standard deviation of 0.34 over 67 sites", "Ga3": "0.19, with a standard deviation of 0.49 over 22 sites", "InGa2Zn": "0.32, with a standard deviation of 0.41 over 28 sites", "Ga2Zn2": "0.33, with a standard deviation of 0.33 over 15 sites", "In3Ga": "0.33, with a standard deviation of 0.29 over 26 sites", "In2Ga2": "0.40, with a standard deviation of 0.40 over 18 sites"}}